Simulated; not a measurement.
{"formula": "TiMo2AlC2", "space_group": "P6_3/mmc", "property": "barrier to an atom's migration", "of": {"atom": "Al", "mechanism": "interstitial", "path": "the easiest"}, "method": {"name": "r²SCAN in a supercell, on paths from nudged elastic bands in the learned potential PET-OMat", "program": "The DFT code, with UPET 0.3.1 and ASE 3.30 for the paths", "known_error": ""}, "notes": ["The barrier is the least energy, above the lowest form of one isolated interstitial, at which the hops that were found join into an endless path. The energy to make the interstitial, its binding to other defects, and zero-point motion are left out.", "The potential's own figures and the hops' lengths come from structures that the learned potential PET-OMat relaxed and DFT didn't. The potential was trained on PBE.", "Within one search, any second potential only recalculates the energies, with no atom moved, and its figures aren't given here.", "The search follows a limited number of forms and hops, and can miss a lower path.", "Fixed settings of the search for hops, unless a run says otherwise: BFGS relaxes the defect's forms to 0.015 eV/Å or for 150 steps, whichever comes first. Each hop is first relaxed halfway along, in up to 5 of the roomiest ways past the atoms in between. Only hops that may bear on a barrier, and a few more, get a band, by one of those ways. Another way gets one only if its middle lies below that band's top, so a lower way can be missed. A band starts with 5 to 9 images between its ends, and has springs of 1 eV/Å² and the improved tangent. FIRE moves it to 0.3 eV/Å or for 25 steps, and then, with its top image climbing and looser limits for the others, to 0.04 eV/Å or for 80 steps. A band that passes a resting place is split there. A top image that hasn't settled is then moved on its own, by BFGS. A hop is given up if its ends relax to other places, if over 0.12 eV/Å is left on its top image, or if an atom jumps over 2.2 Å between images. In a larger cell BFGS relaxes each form and saddle to 0.01 eV/Å or for 110 steps, with a saddle kept from moving along its unstable mode, or along its band if none is found. It counts as lost there if its fastest atom's distance to one of its 4 nearest neighbours changes by over 0.3 Å. Any band still running 120 minutes into the search is stopped, and so is any relaxation at 180 minutes.", "Fixed settings of the denser bands in PET-OMat: up to 12 hops that still have no saddle, and may decide the easiest path or the barrier that was asked for, get such bands from two starts, and keep the lower. Those have 7 to 35 images between their ends, whatever number the run has set, and springs of 5 eV/Å². FIRE moves them whole for up to 250 steps, and only then do their top images climb, by BFGS. They are given up 220 minutes into the search, and in this potential the search's other two limits on time are 180 minutes longer than usual.", "Fixed settings of DFT's correction of a hop: it takes up to 10 quasi-Newton steps, which start from the potential's force constants and move no atom over 0.2 Å. They end once the next is predicted to change the energy by under 0.02 eV, or 0.06 after the last that is allowed, and that change is added. A saddle whose first forces reach 0.15 eV/Å (rms) is also tested by a step off it, if any step is left."], "caution": "Some of these results are doubtful; see the notes after them.", "values": {"barrier_eV": 0.19, "path_crosses_the_crystal": "in the ab plane", "hops_calculated_in_DFT": [{"between": "two like interstitial sites", "atoms_move_by_Å": [1.73, 1.73], "saddle_above_the_lowest_form_eV": 0.19}], "neighbours_of_the_atom_that_moves_farthest": {"at_the_limiting_saddle": "6 Mo at 2.66 to 3.06 Å, 2 C at 3.44 Å, 3 Al at 2.32 to 2.51 Å and 1 more Al at 2.93 Å", "nearest_other_atom_there": "Mo at 3.72 Å", "nearest_Mo_there_had_they_not_moved": "2.59 to 3.12 Å", "nearest_Mo_when_it_is_on_its_lattice_site": "6 at 2.78 Å"}, "by_the_learned_potential_alone": {"barrier_without_size_correction_eV": 0.35, "energies_along_the_limiting_hop_without_size_correction_eV": [0.0, 0.11, 0.24, 0.13, 0.0, 0.35, 0.25, 0.06, 0.0], "limiting_hop_bows_by_Å": 0.1}}, "structure": {"cell": {"a": 2.988, "c": 18.74}, "sites": [["Ti", "2a", 0, 0, 0], ["Mo", "4f", "1/3", "2/3", 0.1336], ["Al", "2b", 0, 0, 0.25], ["C", "4f", "1/3", "2/3", 0.5684]], "relaxed_in": "r²SCAN", "starting_structure": "a calculated one from the Open Quantum Materials Database"}, "ground_state": {"method": "r²SCAN", "program": "dft", "energy_above_hull_meV_per_atom": 5, "magnetic_order": "none"}, "notes_on_the_results": {"notes": ["The supercell has 108 atoms and repeats every 9.0 Å, with the crystal's lattice held. The interstitial is neutral, since the crystal is a metal. PET-MAD was tried first, but didn't reach the saddle of a hop that might decide the barrier.", "As the potential relaxes it in this supercell, without DFT, the interstitial is at (0.67, 0.33, 0.25), with 6 Mo at 2.77 Å, 2 C at 3.40 Å and 3 Al at 2.38 Å.", "The barrier isn't corrected for the strain between the defect and its periodic copies, which is often worth 0.1 eV. The potential's correction, from a cell of 324 atoms (15.5 Å), wasn't applied, since its energies shift there against each other by up to 0.31 eV, which is more than strain would explain, so the cell's size may matter more than usual. With the larger cell's energies, the potential's own barrier would go from 0.35 to 0.04 eV. No elastic band was run there, and its forms and saddles were only relaxed again, so one of them may have turned into another.", "In the potential, and before any correction for the cell's size, the limiting hop has a resting place on the way, 0.35 eV below the saddle.", "On the potential's interstitial and saddle, r²SCAN found forces of 0.11 eV/Å (rms). Relaxing them in r²SCAN moved atoms by up to 0.09 Å. That took 1 step for the interstitial and 1 step for the saddle.", "The limiting hop has another hump, at 0.24 eV in the potential, which DFT didn't calculate, so the barrier may be higher.", "No barrier is given for all three directions, since the search in the learned potential found no path in all three directions among the hops of up to 6.3 Å that it screened. It dropped 8 of those, for lying over about 5 eV halfway or for sliding to another resting place. Longer hops, and paths by way of any but the lowest few resting places, weren't tried."]}, "run_times": {"this_property": ["The learned potential PET-MAD, relaxations and nudged elastic bands for an interstitial's hops, then single points of the smaller cell in PET-OMat (109 atoms, at least 9 paths, minima and saddles relaxed again with 325 atoms): 24 min on 16 vCPUs (AMD EPYC).", "The learned potential PET-OMat, relaxations and nudged elastic bands for an interstitial's hops, then single points of the smaller cell in PET-MAD (109 atoms, at least 1 path, minima and saddles relaxed again with 325 atoms): 3.6 min on 16 vCPUs (AMD EPYC).", "The learned potential PET-OMat, finite-difference Hessian to precondition DFT's steps, 2 runs (109 atoms): 2.4 to 2.5 min each on 4 vCPUs (AMD EPYC).", "r²SCAN single point, 4 runs (109 atoms, 75 k-points): 60 s to 3.4 min each on 16 vCPUs (AMD EPYC), summing to 8.6 min.", "Together these used 9.9 vCPU-hours."]}}